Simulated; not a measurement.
{"formula": "CuHg2InSe4", "space_group": "Cm", "property": "surface energy and work function", "of": {"face": "(0 0 1)", "terminations": ["Cu, with Se at 1.18 Å beneath it as cut", "Hg, with Se at 0.30 Å beneath it as cut"]}, "method": {"name": "r²SCAN+rVV10 on a slab", "program": "dft", "known_error": "In our r²SCAN tests, work functions were 0.2 eV too low on average and up to 0.7 (37 faces of 16 crystals), and five elements' mean surface energies within 21% of measurement; compounds' are untested."}, "notes": ["The surface stress is rough: in our test on one face of a metal, it went from 0.8 to 1.9 N/m with the mesh and the thickness.", "The cut breaks 6.1 Cu–Se (2.41 to 2.47 Å) and 3.0 Hg–Se (2.72 Å) bonds per nm², for the two new faces together.", "The slab's two sides differ, so its energy and stress are their means, and any pair of numbers is in the order of the terminations.", "The slab is bare and stoichiometric. A learned potential (PET-OMat) chose its cut and starting positions, from which r²SCAN+rVV10 relaxed it, with its middle held. A reconstruction may have been missed, and no other thickness was tried.", "The values leave out spin–orbit coupling.", "The remaining notes are on the crystal's structure and ground state.", "r²SCAN+rVV10 puts Cu's and Ag's filled d levels too high, so such a compound's gap is typically 0.6 to 1.1 eV too narrow, and can close."], "caution": "Some of these results are doubtful; see the notes after them.", "values": {"mean_surface_energy_J_per_m2": 0.39, "work_function_eV": null, "mean_tensile_surface_stress_averaged_over_directions_N_per_m": -0.1, "outer_atoms_move_out_from_slab_middle_A": [{"Cu": -0.84}, {"Hg": -0.47}]}, "structure": {"cell": {"a": 15.661, "b": 4.196, "c": 7.25, "beta": 117.41}, "sites": [["Cu", "2a", 0, 0, 0], ["Hg", "2a", 0.2389, 0, 0.8703], ["Hg", "2a", 0.7381, 0, 0.4204], ["In", "2a", 0.4905, 0, 0.4642], ["Se", "2a", 0.0486, 0, 0.72], ["Se", "2a", 0.3045, 0, 0.2897], ["Se", "2a", 0.5506, 0, 0.184], ["Se", "2a", 0.8269, 0, 0.8231]], "relaxed_in": "r²SCAN+rVV10", "starting_structure": "a calculated one, made by putting other elements into a structure from the Materials Project or the Crystallography Open Database and relaxing it with the learned potential PET-OMat", "slab": {"atoms": 16, "thickness_A": 12.9, "surface_cell": {"a": 4.2, "b": 8.11, "gamma": 75.0}}}, "ground_state": {"method": "r²SCAN+rVV10", "program": "dft", "energy_above_hull_meV_per_atom": 32, "magnetic_order": "none"}, "notes_on_the_results": {"notes": ["The crystal has next to no gap, but the slab has one of 0.30 eV, and its Fermi level is taken at the middle of that. So its levels are unreliable, and aren't given as values.", "The atoms of so soft a crystal can stay where the learned potential left them, with forces under the limit, so the outer atoms' moves are unsure.", "Another cut of this face gives 0.41 J/m², as the mean of its two sides."]}, "run_times": {"this_property": ["The learned potential PET-OMat, first guess at the structure, which DFT may not use (8 atoms): 9 s on 4 vCPUs (AMD EPYC).", "The learned potential PET-OMat, screening and relaxations of candidate slabs, 3 runs (at most 112 atoms): from 47 s (1 face) to 4.6 min (14 faces) on 16 vCPUs (AMD EPYC), summing to 6.6 min.", "r²SCAN+rVV10 relaxation in a fixed cell (32 atoms, 25 k-points, cell with vacuum, 7 steps): 2.7 min on 16 vCPUs (AMD EPYC).", "r²SCAN+rVV10 single point, 2 runs: 93 s (16 atoms, 539 k-points) and 1.9 min (32 atoms, 49 k-points, cell with vacuum) on 16 vCPUs (AMD EPYC).", "r²SCAN+rVV10 single point with band energies (32 atoms, 49 k-points, bands at 20 k-points, cell with vacuum): 2.2 min on 16 vCPUs (AMD EPYC).", "r²SCAN+rVV10 relaxation in a fixed cell, 4 runs (cell with vacuum): from 48 s (16 atoms, 45 k-points, 6 steps) to 3.0 min (32 atoms, 25 k-points, 13 steps) on 16 vCPUs (AMD EPYC), summing to 8.1 min.", "r²SCAN+rVV10 single point, 6 runs: from 41 s (16 atoms, 91 k-points, cell with vacuum) to 2.1 min (16 atoms, 560 k-points) on 16 vCPUs (AMD EPYC), summing to 9.2 min.", "r²SCAN+rVV10 single point (16 atoms, 539 k-points): 8 s on one H100 GPU.", "r²SCAN+rVV10 single point with band energies, 2 runs (cell with vacuum): 56 s (16 atoms, 91 k-points, bands at 32 k-points) and 3.1 min (32 atoms, 49 k-points, bands at 20 k-points) on 16 vCPUs (AMD EPYC).", "Together these used 9.7 vCPU-hours and 8 s of an H100.", "These runs were for 5 cuts of its faces together."]}}